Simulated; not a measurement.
{"formula": "KCl", "space_group": "Pm-3m", "property": "band gap under pressure", "method": {"name": "r²SCAN+rVV10, from cells of slightly less and more volume with the shape and atoms relaxed, at 0 K", "program": "dft", "known_error": "In our tests of r²SCAN on nine mostly stiff crystals without moments, the gap's dE/d ln V was on average 1.0 eV from the measured one and its dE/dP 7 meV per GPa, though a soft crystal's error per GPa can be many times that."}, "notes": ["The remaining notes are on the crystal's structure and ground state.", "A real form can lie above another if it is made at high pressure or temperature. DFT can also misrank two forms, as r²SCAN puts rutile above anatase, and hcp Co above bcc.", "The gap of a halide in r²SCAN+rVV10 is typically 25 to 35% too narrow, by our tests."], "values": {"gap_slope_with_pressure_meV_per_GPa": 204, "gap_slope_with_log_volume_eV": -5.15, "least_direct_gap_slope_with_log_volume_eV": -5.32, "hydrostatic_bulk_modulus_GPa": 25.3}, "measured": ["Measured: bulk modulus 22.2 GPa (CsCl structure, high-pressure phase, equation-of-state fit extrapolated to zero pressure, high-pressure X-ray diffraction).", "Measured: bulk modulus 28.7 GPa (B2, powder, isothermal, high-pressure phase, extrapolated to zero pressure, derivative assumed 4, static compression)."], "structure": {"cell": {"a": 3.733}, "sites": [["K", "1a", 0, 0, 0], ["Cl", "1b", 0.5, 0.5, 0.5]], "relaxed_in": "r²SCAN+rVV10", "starting_structure": "a calculated one from the Materials Project"}, "ground_state": {"method": "r²SCAN+rVV10", "program": "dft", "energy_above_hull_meV_per_atom": 30, "band_gap_eV": 5.87, "magnetic_order": "none"}, "notes_on_the_results": {"notes": ["With 2% less and more volume (steps of 0.02 in ln V), and the shape and atoms relaxed, the pressure changes by +0.53 and −0.48 GPa, which is a bulk modulus of 25.3 GPa.", "The r²SCAN+rVV10 gap changes by +105 meV when squeezed and by −101 meV when stretched, so dE/d ln V is −5.15 eV and dE/dP is 203.7 meV per GPa.", "The least direct gap changes by +108 meV when squeezed and by −105 meV when stretched, so its dE/d ln V is −5.32 eV and its dE/dP is 210.4 meV per GPa.", "The remaining notes are on the crystal's structure and ground state.", "The crystal lies 30 meV per atom above another structure of this formula, a measured one (COD 9003112) in space group Fm-3m."]}, "run_times": {"this_property": ["r²SCAN+rVV10 relaxation in a fixed cell, 3 runs (2 atoms, 686 k-points, 1 step): 5 to 6 s each on 4 vCPUs (AMD EPYC), summing to 17 s.", "r²SCAN+rVV10 single point with band energies, 3 runs (2 atoms, 256 k-points, bands at 37 k-points): 4 to 5 s each on 4 vCPUs (AMD EPYC), summing to 13 s.", "Together these used 2.0 vCPU-minutes."]}}